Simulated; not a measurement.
{"formula": "RhAsO4", "space_group": "Cmmm", "property": "band gap", "method": {"name": "HSE06, without phonons or spin–orbit coupling, but for the values that name the coupling", "program": "dft", "known_error": "In our tests on 13 compounds of Ru, Rh or Os without moments, to which it gave under 2.3 eV, HSE06's gap was always wider than the measured one, by 0.35 eV on average."}, "notes": ["The change that spin–orbit coupling makes to the gap is from HSE06 made self-consistent with it.", "Coordinates of k are in the reciprocal axes of the conventional cell."], "caution": "The crystal's structure or ground state is in some doubt; see the notes after the results.", "values": {"band_gap_eV": 0.73, "gap_type": "direct", "valence_top_at": "zone-boundary point k = (0, 1, 0)", "conduction_bottom_at": "zone-boundary point k = (0, 1, 0)", "least_direct_gap_eV": 0.73, "band_gap_with_spin_orbit_eV": 0.86, "least_direct_gap_with_spin_orbit_eV": 0.86}, "structure": {"cell": {"a": 6.212, "b": 6.402, "c": 2.991}, "sites": [["Rh", "2a", 0, 0, 0], ["As", "2c", 0.5, 0, 0.5], ["O", "4h", 0.2116, 0, 0.5], ["O", "4i", 0, 0.3163, 0]], "relaxed_in": "r²SCAN", "starting_structure": "a calculated one from the Materials Project"}, "ground_state": {"method": "r²SCAN", "program": "dft", "energy_above_hull_meV_per_atom": 36, "band_gap_eV": 0.0, "magnetic_order": "none"}, "notes_on_the_results": {"notes": ["The structure was relaxed as a metal's, since r²SCAN leaves it no gap.", "The remaining notes are on the crystal's structure and ground state.", "The crystal lies 36 meV per atom above another structure of this formula, one from our own calculations in space group Fdd2.", "The ground state's bands, in r²SCAN, touch or overlap only slightly, and that functional can close a real gap."]}, "run_times": {"this_property": ["HSE06 single point with band energies, 2 runs (6 atoms, 250 k-points): 11 s (bands at 13 k-points) and 11 s (bands at 4 k-points) on 16 vCPUs (AMD EPYC).", "HSE06 single point (6 atoms, 250 k-points): 12 s on 16 vCPUs (AMD EPYC).", "r²SCAN+SOC single point with band energies (6 atoms, 448 k-points, with a search for the band edges over many further k-points): 9 s on 16 vCPUs (AMD EPYC).", "HSE06+SOC single point with band energies, 2 runs (6 atoms, 250 k-points): 56 s (bands at 3 k-points) and 80 s (bands at 4 k-points) on 16 vCPUs (AMD EPYC).", "Together these used 48 vCPU-minutes."]}}